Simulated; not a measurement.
{"formula": "Ba2ScZrO6", "space_group": "Fm-3m", "property": "band gap", "method": {"name": "HSE06, without phonons or spin–orbit coupling", "program": "dft", "known_error": "In our tests HSE06 and r²SCAN disagreed on which magnets are half-metals, as on Co₂MnSi and Co₂FeSi, and we have no test of one spin's gap against measurement."}, "notes": ["HSE06 exaggerates a metal's splitting of the spins, and can make a half-metal of one that really has no such gap, or no moments.", "The calculation keeps the crystal's symmetry, so it could miss a gap that needs orbitals or charges to order, or atoms to pair.", "The remaining notes are on the crystal's structure and ground state.", "r²SCAN can give a metal moments that are too large, or that the real one lacks, and can choose the wrong order."], "caution": "The crystal's structure or ground state is in some doubt; see the notes after the results.", "values": {"band_gap_eV": 0.0, "gap_of_one_spin_eV": 5.76, "sizes_of_the_largest_moments_within_atomic_spheres_μB": {"O": 0.19}}, "structure": {"cell": {"a": 8.391}, "sites": [["Ba", "8c", 0.25, 0.25, 0.25], ["Sc", "4a", 0, 0, 0], ["Zr", "4b", 0.5, 0.5, 0.5], ["O", "24e", 0.2505, 0, 0]], "relaxed_in": "r²SCAN", "starting_structure": "a calculated one from the Alexandria database"}, "ground_state": {"method": "r²SCAN", "program": "dft", "energy_above_hull_meV_per_atom": 50, "band_gap_eV": 0.0, "magnetic_order": "ferromagnetic"}, "notes_on_the_results": {"notes": ["It is a half-metal in HSE06: the majority spin has a gap of 5.76 eV, with the Fermi level about 0.5 eV above the gap's lower edge.", "In r²SCAN it is a half-metal too.", "The remaining notes are on the crystal's structure and ground state.", "The crystal's carriers and moments are those of holes in its anions' p bands. A functional without exact exchange spreads such holes too far, and so can a hybrid on the same symmetric structure. A real crystal would probably trap them, on single anions or in bonds between two, and not be a magnetic metal."]}, "run_times": {"this_property": ["HSE06 single point with band energies (10 atoms, 5×5×5 k-mesh, bands at 5 k-points, spin-polarised): 32 s on 16 vCPUs (AMD EPYC)."]}}